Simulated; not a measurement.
{"formula": "NiPd2F9", "space_group": "P321", "property": "Bader charges", "method": {"name": "r²SCAN+U (U = 2.4 eV on Ni), with Bader's analysis of the density", "program": "our DFT code", "known_error": "In our tests on over 100 crystals, our DFT code's and VASP's mean charges of an element differed by 0.01 e in the median, and by about 0.3 e at most, in perchlorates, where our DFT code's match a calculation with all the electrons."}, "notes": ["Sites are numbered by element in the order of the structure's list, and are given only where an element's atoms differ by 0.05 e or more.", "A Bader charge is not an oxidation state: in a salt it's usually smaller, and in an alloy it also counts how the atoms share the space.", "Our own script averages the atoms' charges, and gives any maximum of the density on a bond between two like atoms of a non-metal or metalloid to those atoms.", "The remaining notes are on the crystal's structure and ground state.", "r²SCAN+U can choose the wrong magnetic order, or give one to a crystal that really has none."], "caution": "The crystal's structure or ground state is in some doubt; see the notes after the results.", "values": {"mean_charges_e": {"Ni": 1.6, "Pd": 1.79, "F": -0.57}, "charges_of_unlike_sites_e": {"F1": -0.54, "F2": -0.59}, "mean_basin_volumes_Å3": {"Ni": 9.4, "Pd": 11.2, "F": 13.6}}, "structure": {"cell": {"a": 5.001, "c": 7.136}, "sites": [["Ni", "1a", 0, 0, 0], ["Pd", "2d", "1/3", "2/3", 0.3355], ["F", "3f", 0.6404, 0, 0.5], ["F", "6g", 0.0436, 0.3317, 0.1761]], "relaxed_in": "r²SCAN+U (U = 2.4 eV on Ni)", "starting_structure": "a calculated one, made by putting other elements into a structure from the Materials Project or the Crystallography Open Database and relaxing it with the learned potential PET-OMat"}, "ground_state": {"method": "r²SCAN+U", "program": "our DFT code", "energy_above_hull_meV_per_atom": 85, "magnetic_order": "ferrimagnetic"}, "notes_on_the_results": {"notes": ["The remaining notes are on the crystal's structure and ground state.", "A distortion to a lower symmetry strains the crystal by up to 1.4% and shifts atoms by up to 0.07 Å, which is averaged out in the structure that is given.", "The crystal has moments on Pd, which has no U, and in our tests on such compounds so narrow a gap in r²SCAN+U was typically a seventh of HSE06's."]}, "run_times": {"this_property": ["Our DFT code, r²SCAN+U single point with Bader charges (24 atoms, 400 k-points, spin-polarised): 6.4 min on 16 vCPUs (AMD EPYC)."]}}